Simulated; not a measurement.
{"formula": "Au4InBi", "space_group": "F-43m", "property": "orbital make-up of the electronic states", "method": {"name": "r²SCAN, with Löwdin's projections of the states", "program": "our DFT code", "known_error": "In our tests on 61 crystals, our DFT code and VASP agreed within 0.05 eV on a centre and 1 point on a share nine times in ten, but another choice of orbitals often changes a share by 10 to 60% of itself, and typically moves a centre by 0.1 eV, or by 0.3 for an early metal's d and 0.7 for a metal's p."}, "notes": ["Our DFT code projects the states on free atoms' orbitals, made orthogonal by Löwdin's method, and our own script averages over energy, so counts and shares are approximate.", "A shell's centre is the mean energy of the middle 80% of its filled states, over all its element's atoms, and its marks are the means around their 10% and 90% points. Its count includes its share of the bonds, so a formally empty shell has one too.", "Energies are from the Fermi level, and states are counted down to −12 eV, or −17 for In 5s, In 5p, Bi 6s and Bi 6p. A shell may have gaps between its marks, so its centre is a mean and needn't be a level. Weight in a distant band can pull a mark far out, and the centre too.", "Densities of states are of both spins, and are converged to about 5%, except beside narrow peaks and in dips. Those at the Fermi level are averaged over about 0.1 eV, so beside a steep edge they take in its tail.", "The rest of the states lies in shells that aren't named, such as most elements' outer s, or in no orbital, as between the atoms. Most metals' empty p shells aren't projected on, so their neighbours' counts and shares take in part of that weight.", "These states are calculated without spin–orbit coupling, which would split Au 5d, Bi 6p and In 5p."], "structure": {"cell": {"a": 7.95}, "sites": [["Au", "16e", 0.6251, 0.6251, 0.6251], ["In", "4a", 0, 0, 0], ["Bi", "4c", 0.25, 0.25, 0.25]], "relaxed_in": "r²SCAN", "starting_structure": "a calculated one from the Alexandria database"}, "values": {"filled_shells": {"Au 5d": {"electrons_per_atom": 9.7, "centre_eV": -4.3, "lower_mark_eV": -6.1, "upper_mark_eV": -2.5}, "In 5s": {"electrons_per_atom": 1.6, "centre_eV": -4.62, "lower_mark_eV": -7.5, "upper_mark_eV": -1.0}, "In 5p": {"electrons_per_atom": 2.0, "centre_eV": -3.64, "lower_mark_eV": null, "upper_mark_eV": -0.6}, "Bi 6s": {"electrons_per_atom": 1.9, "centre_eV": -10.69, "lower_mark_eV": -11.9, "upper_mark_eV": -3.9}, "Bi 6p": {"electrons_per_atom": 3.1, "centre_eV": -3.24, "lower_mark_eV": -6.9, "upper_mark_eV": -0.5}}, "states_at_the_fermi_level_per_eV_per_atom": 0.32, "mean_states_per_eV_per_atom_in_ranges_from_the_fermi_level": {"−1.5 to 0 eV": 0.48, "−0.3 to 0 eV": 0.28, "0 to 0.3 eV": 0.29, "0 to 1.5 eV": 0.27}, "shares_at_the_fermi_level_percent": {"Bi 6p": 32, "Au 5d": 16, "In 5p": 15, "In 5s": 8, "Bi 6s": 2, "the rest": 26}, "states_at_the_fermi_level_per_eV_per_atom_of_its_element": {"Au 5d": 0.079, "In 5s": 0.16, "In 5p": 0.29, "Bi 6s": 0.043, "Bi 6p": 0.62}}, "ground_state": {"method": "r²SCAN", "program": "our DFT code", "energy_above_hull_meV_per_atom": 88, "magnetic_order": "none"}, "notes_on_the_results": {"notes": ["Part of In 5p lies far down, among the s bands, which pull its lower mark down to −9.3 eV, so that isn't given as a value.", "Within 1.5 eV of the Fermi level the density of states, per eV and atom and averaged over about 0.1 eV, is highest (1.19) at −1.05 eV. It stays above half of that from −1.18 to −0.78 eV. Within 1.5 eV of the Fermi level it is lowest (0.12) at −1.40 eV."]}, "run_times": {"this_property": ["Our DFT code, r²SCAN single point with density of states (6 atoms, 8×8×8 k-mesh, 14×14×14 k-mesh for the density of states): 48 s on 4 vCPUs (Intel Xeon)."]}}